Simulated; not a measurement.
{"property": "adsorption energy", "adsorbate": "Hf(NMe2)4", "adsorbate_name": "tetrakis(dimethylamido)hafnium", "adsorbate_formula": "C8H24HfN4", "surface": "bare bixbyite In₂O₃(111)", "series": ["Adsorption of compounds of Hf on bare bixbyite In₂O₃(111), changing the ligands", "Adsorption of the compounds M(NMe2)4 on bare bixbyite In₂O₃(111), changing the central atom M", "Adsorption of Hf(NMe2)4 on bare oxides, changing the oxide", "Adsorption of Hf(NMe2)4 on bixbyite In₂O₃(111), changing how the surface is ended"], "definition": "The energy of the slab with one adsorbate, less those of the relaxed clean slab and the free adsorbate, so that a negative one means binding. It has no zero-point, thermal or spin–orbit term.", "method": "Plane-wave PAW DFT, with a dipole correction and Gaussian smearing of 0.01 eV, extrapolated to none. r²SCAN+rVV10 relaxed the slabs at a cutoff of 570 eV with the Γ point. rev-vdW-DF2, RPBE-D3, HSE06-D3 and ωB97M-V are self-consistent single points on those structures, at 510 eV (570 for ωB97M-V). D3 is the dftd3 library's, with zero damping for RPBE and Becke–Johnson damping for HSE06. The free adsorbate is in a box, at Γ, relaxed from a conformer that the learned potential OrbMol chose. The DFT code's cutoffs are the middle of a smooth edge, and its single points have its search for lower electronic states. The slab's runs have no spin, and that with the adsorbate was tested for a magnetic state.", "slab": "The slab was cut from the bulk crystal, with 3 trilayers, of which the lowest is held. Its back is bare and relaxed. Its cell has 72 O and 48 In, and one adsorbate on one side, which is 0.56 per nm².", "search": "The learned potential PET-MAD with D3 and another learned potential proposed poses from 240 starts and 48 further moves. DFT took a few steps in 10 trials, and went on to relax 3. The search was for the whole molecule, and didn't look for its reactions, whose products may lie much lower. Starts were put in contact, so a barrier may lie between the gas and a structure here.", "known_errors": "Against 25 measured energies of small molecules on bare MgO, TiO₂ and ZnO, r²SCAN+rVV10 passed our check. It missed them by 0.12 eV on average (20% of their mean), always binding too strongly, and changes between like cases by 0.08 eV (23%). The other methods' errors in the energies were 9% in rev-vdW-DF2, 17% in RPBE-D3, 24% in HSE06-D3 and 19% in ωB97M-V. None of those adsorbates had Hf, so this case counts as unchecked. In 76 adsorptions of molecules on silicon and, less often, its oxide and nitride, mostly weak ones, the mean differences from our values corrected to CCSD(T) were 8% (0.05 eV) for r²SCAN+rVV10, 10% for rev-vdW-DF2, 12% for ωB97M-V, 15% for RPBE-D3 and 17% for HSE06-D3. In 70 random cases, two searches that were at least as thorough as this one differed by over 0.05 eV in five (by up to 1.2 eV, or about 50%), and in a sixth only one of them found a minimum with the molecule whole. So a lower structure is missed in a few per cent or more. In 25 cases, 1.3 to 2 times the area moved the energy by 0.02 eV on average (1%), and 0.19 at most. In 27 cases on nine crystalline faces, a slab half as thick again moved it by 0.01 eV on average (1%) and 0.08 at most, but on rutile TiO₂(110) the thickness moved it by up to 0.3 eV (12%).", "adsorption_energy_eV": {"r²SCAN+rVV10": -3.36, "rev-vdW-DF2": -2.63, "RPBE-D3": -2.48, "HSE06-D3": -3.39, "ωB97M-V": -3.5}, "agreement": "The 5 functionals agree on the sign. They span 1.02 eV, or 30% of r²SCAN+rVV10's value.", "log10_of_the_desorption_rate_per_s": {"about": "Only an estimate, which takes the binding energy for the barrier. Its prefactor of 1e16 per second is assumed, and could be off by two or three powers of ten. Each 0.1 eV of error in the energy is about another, and r²SCAN+rVV10 mostly binds too strongly, so the true rate is probably higher, and may lie outside the range. A reaction may come first.", "150 °C": {"r²SCAN+rVV10": -24, "range_over_the_functionals": [-26, -14]}, "300 °C": {"r²SCAN+rVV10": -14, "range_over_the_functionals": [-15, -6]}}, "in_r²SCAN+rVV10": {"geometry": {"about": "A bond here is a distance within 0.4 Å of the sum of two covalent radii, or 0.3 Å with H.", "binding": "Its Hf is bonded to 1 O of the surface; 2 of its N are each bonded to 1 In of the surface.", "bonds_to_the_surface": {"adsorbate Hf (which had bonds to 4 N) to surface O (which had bonds to 3 In)": {"ang": [2.19], "bond_index_ICOBI": [0.44]}, "adsorbate N (which had bonds to 2 C and 1 Hf) to surface In (which had bonds to 5 O)": {"ang": [2.3, 2.3], "bond_index_ICOBI": [0.41, 0.41]}}, "height_of_its_lowest_N_over_the_outermost_O_ang": 1.03, "its_most_changed_bonds_free_and_adsorbed_ang": {"Hf–N": [[2.034, 2.216], [2.034, 2.207], [2.034, 2.085], [2.035, 1.994]], "C–N": [[1.445, 1.471], [1.449, 1.469], [1.445, 1.463], [1.449, 1.467]], "C–H": [[1.101, 1.088], [1.096, 1.088], [1.1, 1.093], [1.092, 1.098]]}, "largest_move_in_the_slab_but_for_H_ang": {"O": 0.2}, "shortest_distance_to_its_periodic_images_ang": 7.03}, "parts_of_the_energy_eV": {"straining_the_slab": 0.51, "straining_the_adsorbate": 1.47, "joining_the_two_in_those_shapes": -5.34}, "rVV10's_term_within_the_whole_eV": -1.06, "bader_charges_e": {"net_on_the_adsorbate's_atoms": 0.19, "at_its_closest_bonds_before_and_after": {"adsorbate Hf (which had bonds to 4 N)": [2.4, 2.46], "surface O (which had bonds to 3 In)": [-1.23, -1.33], "adsorbate N (which had bonds to 2 C and 1 Hf)": [-1.27, -1.23], "surface In (which had bonds to 5 O)": [1.89, 1.91]}}, "dipole_of_the_free_adsorbate_debye": 0.01, "shift_of_the_vacuum_level_on_adsorption_eV": -0.66, "other_relaxed_structures": [{"binding": "Its Hf is bonded to 2 O of the surface; 2 of its N are each bonded to 1 In of the surface. Within the slab 1 In–O bond opened.", "closest_bonds": ["adsorbate Hf (which had bonds to 4 N) to surface O (which had bonds to 3 In), 2.26 Å", "adsorbate Hf (which had bonds to 4 N) to surface O (which had bonds to 4 In), 2.39 Å"], "energy_from_the_same_zero_eV": -3.27}], "structure": {"about": "In Å, from the slab's nearest atom, with z along the outward normal.", "cell_ang": [[14.324, 0.0, 0.0], [-7.162, 12.405, 0.0], [0.0, 0.0, 32.0]], "adsorbate": ["Hf 0.38 -0.36 2.13", "C -1.48 -2.50 1.81", "N -0.07 -2.40 1.42", "C 0.63 -3.60 1.88", "H -1.97 -3.36 1.32", "H -1.58 -2.66 2.90", "H -2.04 -1.60 1.54", "H 0.57 -3.70 2.97", "H 1.68 -3.57 1.59", "H 0.18 -4.50 1.44", "C 3.01 1.55 2.29", "N 2.40 0.40 1.60", "C 3.32 -0.73 1.76", "H 2.44 2.46 2.09", "H 3.06 1.38 3.37", "H 4.04 1.72 1.94", "H 2.84 -1.67 1.48", "H 3.67 -0.81 2.79", "H 4.22 -0.62 1.13", "C -2.45 0.81 3.17", "N -1.07 0.86 2.75", "C -0.50 2.18 2.91", "H -2.87 -0.19 3.05", "H -3.07 1.49 2.58", "H -2.55 1.10 4.23", "H 0.52 2.22 2.51", "H -1.07 2.92 2.34", "H -0.45 2.49 3.96", "C 1.93 -1.97 4.45", "N 0.93 -1.00 4.04", "C 0.33 -0.46 5.25", "H 2.40 -2.46 3.60", "H 2.72 -1.50 5.05", "H 1.48 -2.76 5.08", "H -0.43 0.28 5.02", "H -0.14 -1.26 5.85", "H 1.09 0.01 5.90"], "nearest_atoms_of_the_slab": ["O 0.00 0.00 0.00", "In 0.10 -2.07 -0.85", "In 1.91 0.83 -0.61", "O -3.57 -0.32 0.38", "O 1.71 2.96 -0.12", "O -1.61 2.59 -0.01", "O 2.20 -1.43 -1.01", "O -0.06 -4.17 -1.16", "O -0.05 -6.69 -0.10", "O 5.64 3.01 0.05", "In 5.80 0.95 -0.59", "In 3.96 -2.57 -0.97", "In -3.82 -2.18 -0.62", "O 5.37 -0.98 -1.47", "O -3.24 -4.17 -1.24", "O -1.93 -1.55 -1.44", "In 1.55 -5.64 -0.98", "In -1.72 -5.62 -0.77", "In 3.71 3.64 -0.50", "In -1.96 0.60 -0.75", "O 7.28 -0.20 0.39", "In -0.10 3.98 -0.51", "O 3.84 1.48 -1.26", "O -5.19 2.75 0.40", "O 3.41 -4.70 -0.97", "O 5.68 -3.41 -0.12", "In -3.48 3.48 -0.60", "O -5.52 -3.33 0.02"]}}, "orbital_levels_from_the_vacuum_eV": {"about": "A thin slab's edges differ from a thick crystal's, and may be those of either face. An empty level within 1.2 eV of the vacuum is left out.", "r²SCAN+rVV10": {"clean_slab_over_the_whole_zone": {"highest_filled": -6.5, "lowest_empty": -5.09}, "free_adsorbate": {"highest_filled": -4.74}, "with_the_adsorbate_on_the_mesh": {"highest_filled": -5.15, "lowest_empty": -4.38, "shares_of_those_on_the_adsorbate": [0.97, 0.03]}}, "HSE06": {"clean_slab_over_the_whole_zone": {"highest_filled": -7.18, "lowest_empty": -4.79}, "free_adsorbate": {"highest_filled": -5.38}, "with_the_adsorbate_on_the_mesh": {"highest_filled": -5.72, "lowest_empty": -4.13, "shares_of_those_on_the_adsorbate": [0.98, 0.03]}}}, "runs_below": "They are those on the slab with its adsorbate, and any that ran out of memory. The references' had like inputs, and are left out with their warnings. The first steps were stopped after six on purpose, which the DFT code can call a failure.", "run_times": ["run in the DFT code that needed more memory: 73 s on 8 vCPUs (AMD EPYC).", "relaxations with a learned potential, and not DFT (157 atoms): 68 s on one shared H100.", "search for poses with the learned potential PET-MAD-S 1.6.0 and D3 (157 atoms): 1,579 s on 16 vCPUs (Intel Xeon).", "r²SCAN+rVV10 first steps from several poses in the DFT code, 3 runs (157 atoms): 382 to 804 s each on 8 vCPUs (AMD EPYC).", "r²SCAN+rVV10 relaxation, 3 runs (157 atoms): 79 to 712 s each on 8 vCPUs (AMD EPYC).", "r²SCAN+rVV10 single point, 2 runs (157 atoms): 185 to 263 s each on 16 vCPUs (AMD EPYC).", "rev-vdW-DF2 and RPBE single points (157 atoms): 104 s on 8 vCPUs (AMD EPYC).", "HSE06 single point (157 atoms): 20 s on one H200.", "ωB97M-V single point (157 atoms): 37 s on one H100."]}